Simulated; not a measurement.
{"formula": "Mg2CoCl6", "space_group": "P-31m", "property": "electric field gradients and quadrupole couplings", "method": {"name": "r²SCAN+U+rVV10 (U = 2.3 eV on Co)", "program": "dft", "known_error": "In our tests on 74 crystals, none a known magnet or with a U, 83 quadrupole couplings lay typically 10% from the measured ones, but small ones can be far off, and in four salts with nearly degenerate d orbitals Fe's Mössbauer splittings were mostly 1.6 to 3 times too large."}, "notes": ["The gradients are for atoms at rest. Vzz is the tensor's principal value of largest size. A coupling is the size of eQVzz/h, for the isotope's tabulated quadrupole moment Q (Stone, IAEA, INDC(NDS)-0833, 2021).", "The gradients are those of the magnetic state, whose order, uneven filling of the orbitals or slight distortion can give a site a gradient or an asymmetry that the structure's symmetry forbids. Where it makes a site's atoms differ, the largest is given. An NQR line leaves out the hyperfine field of that order, which would split it.", "The remaining notes are on the crystal's structure and ground state.", "In our tests on five chlorides and bromides, the gap in r²SCAN with a U was up to 1.5 eV too narrow.", "r²SCAN+U+rVV10 can choose the wrong magnetic order, or give one to a crystal that really has none."], "caution": "The crystal's structure or ground state is in some doubt; see the notes after the results.", "structure": {"cell": {"a": 6.231, "c": 5.799}, "sites": [["Mg", "2c", "1/3", "2/3", 0], ["Co", "1a", 0, 0, 0], ["Cl", "6k", 0.3292, 0, 0.2341]], "relaxed_in": "r²SCAN+U+rVV10 (U = 2.3 eV on Co)", "starting_structure": "a calculated one from the Alexandria database"}, "values": {"sites": {"Mg": {"Vzz_1e21_V_per_m2": 0.26, "asymmetry": 0.0, "isotope": "25Mg", "quadrupole_coupling_size_MHz": 1.27, "highest_NQR_line_MHz": 0.382}, "Co": {"Vzz_1e21_V_per_m2": 8.74, "asymmetry": 0.0, "isotope": "59Co", "quadrupole_coupling_size_MHz": 88.8, "highest_NQR_line_MHz": 19.0}, "Cl": {"Vzz_1e21_V_per_m2": 3.2, "asymmetry": 0.67, "Vzz_axis": "at 16° to its shortest bond (to Co)", "isotope": "35Cl", "quadrupole_coupling_size_MHz": 6.32, "highest_NQR_line_MHz": 3.39}}}, "ground_state": {"method": "r²SCAN+U+rVV10", "program": "dft", "energy_above_hull_meV_per_atom": 2, "magnetic_order": "antiferromagnetic"}, "notes_on_the_results": {"notes": ["By Löwdin's projections, Cl's p orbital along the axis of Vzz holds 1.86 electrons, and the two across it 1.91 each on average. These counts move charge from anions to cations, so they compare only between sites with like neighbours, and to about 0.03 electron. In our tests an imbalance of under 0.2 electron followed the gradient poorly.", "The remaining notes are on the crystal's structure and ground state.", "The electrons with a U may settle in several states, and this is the lowest that a search found in this cell."]}, "run_times": {"this_property": ["r²SCAN+U+rVV10 single point with electric field gradients (18 atoms, 144 k-points, spin-polarised): 20 s on 16 vCPUs (Intel Xeon).", "r²SCAN+U+rVV10 single point (18 atoms, 144 k-points, spin-polarised): 31 s on 16 vCPUs (Intel Xeon).", "Together these used 14 vCPU-minutes."]}}